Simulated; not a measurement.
{"property": "capture of carriers at a defect's level", "host": "α-quartz SiO₂", "formula": "SiO2", "space_group": "P3_221", "defect": "B on a site of Si next to Sn on a site of Si", "symbol": "B_Si–Sn_Si", "level": "(-1/-2)", "series": ["Capture at the levels of B_Si–Sn_Si in α-quartz SiO₂", "Capture at the (-1/-2) level of B_Si in α-quartz SiO₂, alone and with a neighbouring defect", "Capture at the (-1/-2) level of Sn_Si in α-quartz SiO₂, alone and with a neighbouring defect"], "method": "Every value is calculated by DFT, and not measured, in our plane-wave PAW DFT code. Each is under its method's name: the screened hybrid HSE06; DD-r²SCAN, which is r²SCAN with a share of 1/ε∞ = 0.417 of unscreened exact exchange; the middle-range hybrid HISS; or plain r²SCAN, whose gap is too narrow. The cell has 144 sites, on r²SCAN's lattice, with one mean-value k-point and smooth cutoffs centred on 510 eV (HSE06 and HISS) and 540 eV (DD-r²SCAN and r²SCAN). Each charge's start came from a search of many sites, shapes and spins in r²SCAN and HSE06, on an earlier build. HSE06 relaxed those starts. To find two states that a downhill path joins, one charge's structure is then given the other charge and relaxed. Each method relaxed both states at those spins, and followed each along the line through the minima, with closed shells kept unpolarised. Lower electronic states were searched for at both minima's structures, and not at the other points. The points take a looser SCF tolerance than the default, which moved a test's energy by under 0.2 meV. Where the carrier leaves its orbital on the defect, the difference of the two curves is extended as a straight line. Levels have Kumagai and Oba's correction (Phys. Rev. B 89, 195205), and count from that method's own band edges. The ions beyond the cell are added, as a second vibration that a point charge displaces, to the relaxation energies, Huang–Rhys factors, light, barriers and cross-sections. Cross-sections follow Alkauskas, Yan and Van de Walle (Phys. Rev. B 90, 075202), on each method's anharmonic curves. All take HSE06's electron–phonon coupling with the bands within 26 meV of the edge, uncorrected for the cell's charge, and a point charge's Sommerfeld factor at HSE06's harmonic mean mass. That analysis is by our own code. There is no spin–orbit coupling, dispersion term, vibrational entropy or narrowing of the gap by vibrations.", "lab_check": {"result": "This kind missed most of the marks that were set before it was compared with measurements. Only its levels passed. The figures are HSE06's, mostly for Si, Ge and GaN, and no gate oxide or silicon nitride was checked.", "levels": "Passed in HSE06 and DD-r²SCAN, and missed in the other two. 55 of 57 were found, and missed by 0.13 eV on average (10% of the gap), and by up to 0.67. DD-r²SCAN's missed by 0.13, HISS's by 0.18 and r²SCAN's by 0.28. Differences within a host missed by 0.14 eV, which is 90% of their mean size, though those over 0.2 eV had the right sign in 93% of pairs. The only three in oxides (Ga₂O₃ and ZnO) were all about 0.4 eV too shallow (34 to 71% of their depth). HSE06's gaps of GaN and AlN are 8% too narrow, and the other hybrids' 5 to 16% too wide. Oxides' gaps may be further off.", "relaxation_energies": "Missed. 20 were too large by 0.17 eV on average (53% of the measured mean), as an offset and not a factor, and the other hybrids' were larger still. In GaN about 0.07 eV of that comes from how the measured ones are defined. Changes within a host were good to 28%, and those over 0.1 eV had the right sign in 96% of pairs. Ten phonon energies were 37% too low, largely as they leave out the ions beyond the cell.", "light": "Missed. All 16 energies were too low, by 0.45 eV on average (17%; DD-r²SCAN's missed by 12% and HISS's by 11%) and by up to 1.3 in ZnO, though changes over 0.2 eV within a host all had the right sign. Ten widths in GaN were within 11% on average, but their order was unreliable.", "cross_sections": "Missed badly. 30 of 44 got a value. The 16 that release under three times their relaxation energy were off by a median factor of 10, and by up to 10⁵. The other 14 were off by a median factor of about 6,000, and by up to 10¹⁰ or more, nearly all too low, as were all 7 at attractive centres.", "barriers": "Missed. The cross-sections' own had a value for only 11, which missed by 0.02 eV on average, or as much as their size. Of the 16 classical barriers on the curves, 8 were under 0.1 eV, and the rest were 0.12 to 2.3 eV. So a high barrier or a small cross-section here doesn't show that the real capture is slow."}, "known_error": "A random sample, of 69 levels of 25 defects, was repeated in HSE06 in a cell about twice as large, at one k-point. In gaps over 2 eV the levels moved by 0.3% of the gap on average, the relaxation energies by 1.5% of their mean and the barriers by 5% of theirs. In narrower gaps those were 1.3%, 7% and 27%, the last mostly in a few cases. Cross-sections typically moved under twofold, but at worst by over 10⁵ (in Ge). By the later, fuller set of those repeats, about one in nine distances between the minima, and one in seven Huang–Rhys factors, moved by 10% or more. Searching 26 crossings in all coordinates changed their barriers by about 20% of their mean, and lowered 5 by over 0.1 eV. In a small cell, VASP's HSE06 repeated 172 sums of the two relaxation energies to 0.3% of their mean in the wider gaps, and to 0.5% in the narrower. In one more it ended in another electronic state, and was 55% higher. A barrier that rests on an extended curve is rough. Searching 61 defects again, with three times the random moves, found a lower state at 7 of their 183 stable charges (4%).", "definitions": "Q is the mass-weighted distance along the straight line from the higher charge's minimum (x = 0) to the lower's (x = 1). A charge's relaxation energy is its energy at the other's structure above its own minimum. Its phonon energy is from the cell's curvature along Q about that minimum, and its Huang–Rhys factor counts the phonons in its relaxation. A barrier on the curves is the least classical energy at which the two states meet, with the carrier at its band's edge. Tunnelling or a crossing off the line can make a real activation energy far lower, and a repulsive centre's field adds to it. Marcus's is (released − λ)²/4λ, for the mean relaxation energy λ, where the two are within twofold. A capture is inverted if it releases more than the final charge's relaxation energy. Light's energies are vertical ones, between the level and that band's edge. They're given where they lie in the gap and both charges keep the carrier on the defect, and don't show that it glows. A width is at half height, for a Gaussian. It takes one vibration along the line for all those in the cell, and so is narrower than they would give wherever soft and stiff ones both take part. A cross-section is for direct capture by many phonons alone, into one final structure, and is the coefficient over √(3kT/m), with the density-of-states mass. It leaves out capture through excited or hydrogen-like states, other vibrations, Auger capture and light, so a real one can be far larger. The carrier is taken to be in its band, though many oxides trap holes by themselves. A host's atom between the sites, with an empty site beside it, has sometimes just swung aside by about 1 Å, with its bonds whole. A small v is a vacancy.", "notes_with_values_in_HSE06_unless_they_name_another_method": ["Some of these results are doubtful; see the notes after them."], "band_gap_eV": {"HSE06": 7.82, "DD-r²SCAN": 10.58, "HISS": 8.97, "r²SCAN": 6.61}, "level_above_valence_band_eV": {"HSE06": 7.05, "DD-r²SCAN": 8.9, "HISS": 7.97, "r²SCAN": 6.06}, "distance_between_the_minima_u½Å": {"HSE06": 7.03, "DD-r²SCAN": 7.31, "HISS": 7.26, "r²SCAN": 7.08}, "longest_move_of_an_atom_Å": {"HSE06": 1.03, "DD-r²SCAN": 1.04, "HISS": 1.04, "r²SCAN": 1.03}, "part_of_each_relaxation_energy_from_ions_beyond_the_cell_eV": 0.33, "states": [{"charge": -1, "net_spin_μB": 0, "structure_in_HSE06": "One Sn lies on a 4-fold site of Si, with 4 O at 1.88 to 1.93 Å. One B lies on a 4-fold site of Si, with 4 O at 1.45 to 1.49 Å. Those two atoms are 2.99 Å apart.", "relaxation_energy_eV": {"HSE06": 2.64, "DD-r²SCAN": 2.96, "HISS": 2.9, "r²SCAN": 2.52}, "phonon_energy_meV": {"HSE06": 24, "DD-r²SCAN": 25, "HISS": 25, "r²SCAN": 24}, "Huang_Rhys_factor": {"HSE06": 97.0, "DD-r²SCAN": 110.0, "HISS": 110.0, "r²SCAN": 95.0}}, {"charge": -2, "net_spin_μB": 1, "structure_in_HSE06": "One O lies between the sites, with 1 B at 1.48 Å, 1 Si at 1.91 Å, 1 Sn at 2.09 Å and 4 O at 2.18 to 2.47 Å. One Sn lies 0.55 Å from a 4-fold site of Si, with 4 O at 1.99 to 2.09 Å. One B lies 0.54 Å from a 4-fold site of Si, with 4 O at 1.45 to 1.50 Å. A 2-fold site of O is empty, 1.32 Å from the O, 1.07 Å from the Sn and 2.10 Å from the B.", "relaxation_is_a_rough_one_from_an_extended_curve_in": "HSE06", "relaxation_energy_eV": {"HSE06": 1.68, "DD-r²SCAN": 1.97, "HISS": 1.88, "r²SCAN": 1.5}, "phonon_energy_meV": {"HSE06": 38, "DD-r²SCAN": 38, "HISS": 38, "r²SCAN": 36}, "Huang_Rhys_factor": {"HSE06": 38.0, "DD-r²SCAN": 46.0, "HISS": 43.0, "r²SCAN": 36.0}}], "electron_capture": {"reaction": "B_Si–Sn_Si(-1) + e⁻ → B_Si–Sn_Si(-2)", "centre": "repulsive", "energy_released_eV": {"HSE06": 0.78, "DD-r²SCAN": 1.68, "HISS": 1.01, "r²SCAN": 0.55}, "barrier_on_the_curves_eV": {"DD-r²SCAN": 0.06}, "Marcus's_barrier_eV": {"HSE06": 0.22, "DD-r²SCAN": 0.06, "HISS": 0.2, "r²SCAN": 0.27}, "absorbed_light_that_frees_the_carrier_eV": {"HSE06": 3.41, "DD-r²SCAN": 4.63, "HISS": 3.9, "r²SCAN": 3.06}, "doubts_on_the_cross_section": "A point charge overstates the repulsion of so heavy or weakly screened a carrier.", "direct_multiphonon_cross_section_at_300_K_cm²": {"HSE06": 3.5e-23, "DD-r²SCAN": 1.1e-17, "HISS": 7e-23, "r²SCAN": 1.5e-24}, "its_range_among_the_hybrids_in_decades": 5.5, "in_HSE06": {"coupling_eV_per_u½Å": 0.086, "coupling_taken_at": "B_Si–Sn_Si(-2)", "Sommerfeld_factor_at_300_K": 3.5e-05, "coefficient_at_300_K_cm³_per_s": 5.8e-16, "cross_section_cm²": {"150 K": "under 1e-24", "450 K": 6.9e-21}, "its_activation_energy_near_300_K_eV": 0.39}}, "hole_capture": {"reaction": "B_Si–Sn_Si(-2) + h⁺ → B_Si–Sn_Si(-1)", "centre": "attractive", "energy_released_eV": {"HSE06": 7.05, "DD-r²SCAN": 8.9, "HISS": 7.97, "r²SCAN": 6.06}, "barrier_on_the_curves_eV": {"HSE06": "over 2.5", "DD-r²SCAN": "over 2.5", "HISS": "over 2.5", "r²SCAN": "over 2.5"}, "Marcus's_barrier_eV": {"HSE06": "over 2.5", "DD-r²SCAN": "over 2.5", "HISS": "over 2.5", "r²SCAN": 2.04}, "emitted_light_eV": {"HSE06": 4.41, "DD-r²SCAN": 5.95, "HISS": 5.07, "r²SCAN": 3.54}, "its_width_at_0_K_eV": {"HSE06": 0.64, "DD-r²SCAN": 0.66, "HISS": 0.66, "r²SCAN": 0.62}, "doubts_on_the_cross_section": "An attractive centre often captures much faster through its hydrogen-like states.", "direct_multiphonon_cross_section_at_300_K_cm²": {"HSE06": "under 1e-24", "DD-r²SCAN": "under 1e-24", "HISS": "under 1e-24", "r²SCAN": "under 1e-24"}, "in_HSE06": {"coupling_eV_per_u½Å": 0.016, "coupling_taken_at": "B_Si–Sn_Si(-2)", "Sommerfeld_factor_at_300_K": 130.0}}, "agreement_between_methods": {"the_level_lies": {"in the gap's upper half": "HSE06, DD-r²SCAN, HISS and r²SCAN"}, "the_lower_barrier_on_the_curves_is": {"the electron's": "HSE06, DD-r²SCAN, HISS and r²SCAN"}, "the_electron's_capture_is": {"not inverted": "HSE06, DD-r²SCAN, HISS and r²SCAN"}, "the_hole's_capture_is": {"inverted": "HSE06, DD-r²SCAN, HISS and r²SCAN"}, "range_of_λ_among_the_hybrids_as_percent_of_its_mean": 13}, "atoms_in_HSE06": {"orbital_that_takes_the_carrier": "By Löwdin's projections at x = 0.44 and one k-point, which can make like atoms differ, it has 50% on Sn1 (mostly s), 14% on O2 (mostly p) and 11% on O7 (mostly p), and 2% on the half of the atoms that is furthest from the defect.", "bonds_and_near_distances_that_change_most_Å_from_-1_to_-2": ["O2–Si1 3.135 → 1.911", "O2–Sn1 1.878 → 2.092", "O7–Sn1 1.933 → 2.065", "O8–Si1 1.627 → 1.711", "Si1–O3 1.585 → 1.661", "O5–Sn1 1.917 → 1.987"], "columns": "atom | place at x = 0, in Å from the defect's middle | move to x = 1, in Å | moments at x = 0 and 1, in μB | Bader charges likewise", "nearest_atoms": ["Sn1 | -0.72 0.97 -0.89 | 0.28 -0.05 0.18 | 0.00 0.51 | 2.59 2.02", "B1 | 0.72 -0.97 0.89 | -0.14 -0.28 0.20 | 0.00 0.01 | 2.46 2.43", "O1 | 2.09 -0.88 1.35 | -0.16 0.10 0.07 | 0.00 0.00 | -1.65 -1.66", "O2 | 0.30 0.40 0.58 | -0.71 -0.56 0.51 | 0.00 0.14 | -1.38 -1.50", "O3 | -0.18 -1.52 1.91 | 0.11 -0.55 0.17 | 0.00 0.02 | -1.65 -1.62", "O4 | 0.68 -1.83 -0.33 | -0.01 -0.07 0.07 | 0.00 0.01 | -1.65 -1.65", "O5 | -2.01 -0.17 -1.73 | 0.17 0.01 0.13 | 0.00 0.02 | -1.49 -1.53", "O6 | -1.85 2.45 -0.38 | 0.09 -0.08 0.08 | 0.00 0.04 | -1.51 -1.53", "O7 | 0.33 1.70 -2.34 | -0.17 0.02 -0.17 | 0.00 0.13 | -1.51 -1.53", "Si1 | -1.61 -1.18 2.50 | 0.16 0.01 -0.18 | 0.00 0.01 | 3.34 3.33", "O8 | -2.21 -2.51 3.21 | -0.01 0.08 -0.03 | 0.00 0.00 | -1.68 -1.67"]}, "curves_in_HSE06": {"columns": "x | Q in u½Å | the cell's energy in eV above its own minimum, of B_Si–Sn_Si(-1) | of B_Si–Sn_Si(-2). Brackets mark a point that the curve leaves out, as one charge's electrons are changing their state there or before it, and a dash one that wasn't obtained.", "points": ["-0.70 | -4.90 | 2.608 | (3.601)", "-0.53 | -3.75 | 1.421 | (2.589)", "-0.37 | -2.62 | 0.635 | (1.925)", "-0.22 | -1.52 | 0.191 | (1.542)", "0.00 | 0.00 | 0.000 | (1.311)", "0.11 | 0.78 | 0.039 | 1.247", "0.22 | 1.56 | 0.142 | 1.171", "0.33 | 2.34 | 0.295 | 1.055", "0.44 | 3.12 | 0.491 | 0.890", "0.56 | 3.90 | 0.731 | 0.685", "0.67 | 4.68 | 1.017 | 0.461", "0.78 | 5.47 | 1.362 | 0.245", "0.89 | 6.25 | 1.781 | 0.073", "1.00 | 7.03 | 2.305 | 0.000", "1.16 | 8.16 | 3.396 | 0.257", "1.24 | 8.68 | 4.147 | 0.648", "1.32 | 9.28 | 5.349 | 1.470", "1.39 | 9.80 | 6.859 | 2.686"]}, "host_crystal": {"primitive_cell_Å": ["4.9192 0.0000 0.0000", "-2.4596 4.2602 0.0000", "0.0000 0.0000 5.4160"], "supercell_matrix": [[-2, 1, 0], [-2, -3, 0], [2, 1, 2]], "nearest_image_Å": 13, "means_over_directions_in_r²SCAN": {"optical_permittivity": 2.4, "static_permittivity": 4.5, "mean_longitudinal_optical_phonon_meV": 124}, "masses_of_one_band_and_valley_in_HSE06": {"electron": {"density_of_states": 0.49, "harmonic_mean": 0.49}, "hole": {"density_of_states": 4.2, "harmonic_mean": 3.0}}}, "notes_on_the_results": {"notes_with_values_in_HSE06_unless_they_name_another_method": ["This B_Si–Sn_Si(-1) lies 0.05 eV above the lowest that was found at that charge. The level between the two charges' lowest states is at 7.10 eV from the valence band's edge.", "B_Si–Sn_Si(-2) is never the lowest charge (a negative U), by at least 0.17 eV: -1 and -3 are equal at 6.92 eV from the valence band's edge.", "In the search for starts this pair at -2 lay above its separated parts at every Fermi level, so there it isn't bound, and would last only while they can't move.", "In HSE06, DD-r²SCAN, HISS and r²SCAN an atom moves by over 0.6 Å, so one straight vibration describes the change only roughly.", "In r²SCAN the relaxation energy of B_Si–Sn_Si(-2) is from a calculated point that the curves leave out, where the carrier has partly spread. The extended curve passes above it, at 1.66 eV, since the spreading lowers that point and the extension can overshoot.", "A level that involves a strongly relaxed state can depend on the cell. "]}, "run_times": ["HSE06 relaxation and search for lower electronic states in our DFT code, 3 runs (144 atoms): 20 to 22 s each on one H100.", "HSE06 in our DFT code: both charges' relaxations, the points of both curves, and the searches for lower electronic states (144 atoms): 290 s on one H100.", "HSE06 relaxation of the perfect supercell, and band edges in the primitive cell, in our DFT code (144 atoms): 15 s on one H200.", "HSE06 electron–phonon couplings with the band edges in our DFT code (144 atoms): 106 s on one H100.", "DD-r²SCAN in our DFT code: both charges' relaxations, the points of both curves, and the searches for lower electronic states (144 atoms): 221 s on one H100.", "DD-r²SCAN relaxation of the perfect supercell, and band edges in the primitive cell, in our DFT code (144 atoms): 14 s on one H200.", "HISS in our DFT code: both charges' relaxations, the points of both curves, and the searches for lower electronic states (144 atoms): 259 s on one H100.", "HISS relaxation of the perfect supercell, and band edges in the primitive cell, in our DFT code (144 atoms): 24 s on one H200.", "r²SCAN in our DFT code: both charges' relaxations, the points of both curves, and the searches for lower electronic states (144 atoms): 710 s on 32 vCPUs (AMD EPYC 9755).", "r²SCAN relaxation of the perfect supercell, and band edges in the primitive cell, in our DFT code (144 atoms): 10 s on 32 vCPUs (AMD EPYC)."]}